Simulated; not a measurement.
{"formula": "MnFe3B4", "space_group": "Pmm2", "property": "surface energy and work function", "of": {"face": "(0 0 1)", "terminations": ["Fe, with B at 0.61 Å, B at 1.62 Å, Fe at 2.23 Å and Mn at 3.82 Å beneath it as cut", "Fe, with B at 0.61 Å, B at 1.62 Å and Mn at 2.24 Å beneath it as cut"]}, "method": {"name": "r²SCAN on a slab", "program": "dft", "known_error": "In our r²SCAN tests on four faces of Fe and Ni, work functions were 0.25 to 1.0 eV too low, and Fe's mean surface energy matched measurement; other magnets' are untested."}, "notes": ["The slab was started in the crystal's magnetic order, and no other was tried at the face.", "The surface stress is rough: in our test on one face of a metal, it went from 0.8 to 1.9 N/m with the mesh and the thickness.", "The moments are sizes, for each element's outermost atoms, however deep those lie. Each is within a sphere whose radius is about 0.4 of its atom's shortest bond, so a change in that bond at the face changes the value by that alone.", "The cut breaks 46.6 Fe–Fe (2.60 Å) and 23.3 Fe–B (2.19 Å) bonds per nm², for the two new faces together.", "The slab's two sides differ, so its energy and stress are their means, and any pair of numbers is in the order of the terminations.", "The slab is bare and stoichiometric. A learned potential (PET-OMat) chose its cut and starting positions, from which r²SCAN relaxed it, with its middle held. A reconstruction may have been missed, and no other thickness was tried.", "The remaining notes are on the crystal's structure and ground state.", "r²SCAN puts the magnetic metals Cr, Fe and Co too low in energy beside many of their compounds, so one that has been made can seem unstable, most of all where that element is among its competing phases.", "r²SCAN can give a metal moments that are too large, or that the real one lacks, and can choose the wrong order."], "structure": {"cell": {"a": 2.926, "b": 2.935, "c": 7.627}, "sites": [["Mn", "1a", 0, 0, 0], ["Fe", "1b", 0, 0.5, 0.4998], ["Fe", "1c", 0.5, 0, 0.2937], ["Fe", "1d", 0.5, 0.5, 0.7914], ["B", "1a", 0, 0, 0.7121], ["B", "1b", 0, 0.5, 0.2133], ["B", "1c", 0.5, 0, 0.5802], ["B", "1d", 0.5, 0.5, 0.0807]], "relaxed_in": "r²SCAN", "starting_structure": "a guess, made by putting other elements into another crystal's structure, and relaxing or resizing it with learned potentials", "slab": {"atoms": 16, "thickness_A": 15.3, "surface_cell": {"a": 2.94, "b": 2.93, "gamma": 90.0}}}, "values": {"mean_surface_energy_J_per_m2": 2.52, "work_function_eV": [4.53, 4.49], "mean_tensile_surface_stress_averaged_over_directions_N_per_m": 2.6, "outer_atoms_move_out_from_slab_middle_A": [{"Fe": -0.15}, {"Fe": -0.14}], "moment_within_spheres_of_topmost_atoms_μB": [{"Fe": 1.75, "Mn": 2.37}, {"Fe": 1.82, "Mn": 2.47}], "their_moment_within_spheres_in_the_crystal_μB": [{"Fe": 2.05, "Mn": 2.41}, {"Fe": 2.07, "Mn": 2.41}]}, "ground_state": {"method": "r²SCAN", "program": "dft", "energy_above_hull_meV_per_atom": 2, "magnetic_order": "ferromagnetic"}, "run_times": {"this_property": ["The learned potential PET-OMat, first guess at the structure, which DFT may not use (8 atoms): 14 s on 4 vCPUs (AMD EPYC).", "The learned potential PET-OMat, screening and relaxations of candidate slabs, 3 runs (at most 96 atoms): from 27 s (1 face) to 2.5 min (13 faces) on 16 vCPUs (Intel Xeon), summing to 3.5 min.", "r²SCAN relaxation in a fixed cell, 3 runs (spin-polarised, cell with vacuum): from 98 s (16 atoms, 169 k-points, 12 steps) to 3.7 min (48 atoms, 45 k-points, 5 steps) on 16 vCPUs (Intel Xeon), summing to 7.6 min.", "r²SCAN single point, 6 runs (spin-polarised): from 17 s (8 atoms, 3,496 k-points) to 3.7 min (48 atoms, 98 k-points, cell with vacuum) on 16 vCPUs, summing to 8.5 min.", "Together these used 5.2 vCPU-hours.", "These runs were for 3 cuts of its faces together."]}}